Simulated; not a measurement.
{"formula": "CaMnTeO6", "space_group": "P-31c", "property": "electric field gradients and quadrupole couplings", "method": {"name": "r²SCAN+U (U = 1.7 eV on Mn)", "program": "dft", "known_error": "In our tests on 74 crystals, none a known magnet or with a U, 83 quadrupole couplings lay typically 10% from the measured ones, but small ones can be far off, and in four salts with nearly degenerate d orbitals Fe's Mössbauer splittings were mostly 1.6 to 3 times too large."}, "notes": ["The gradients are for atoms at rest. Vzz is the tensor's principal value of largest size. A coupling is the size of eQVzz/h, for the isotope's tabulated quadrupole moment Q (Stone, IAEA, INDC(NDS)-0833, 2021).", "Spin–orbit coupling is left out, which can move the gradients at and beside Te. In our tests it moved some heavy elements' by next to nothing, and Bi's in Bi₂Se₃ by over half.", "The gradients are those of the magnetic state, whose order, uneven filling of the orbitals or slight distortion can give a site a gradient or an asymmetry that the structure's symmetry forbids. Where it makes a site's atoms differ, the largest is given. An NQR line leaves out the hyperfine field of that order, which would split it.", "The remaining notes are on the crystal's structure and ground state.", "In our tests on oxides, the gap in r²SCAN with a U missed measured ones by 0.5 eV on average, and was about as often too wide as too narrow.", "r²SCAN+U can choose the wrong magnetic order, or give one to a crystal that really has none."], "caution": "Some of these results are doubtful; see the notes after them.", "structure": {"cell": {"a": 5.051, "c": 10.109}, "sites": [["Ca", "2b", 0, 0, 0], ["Mn", "2c", "1/3", "2/3", 0.25], ["Te", "2d", "2/3", "1/3", 0.25], ["O", "12i", 0.0032, 0.3733, 0.145]], "relaxed_in": "r²SCAN+U (U = 1.7 eV on Mn)", "starting_structure": "a calculated one from the Alexandria database"}, "values": {"sites": {"Ca": {"Vzz_1e21_V_per_m2": -1.64, "asymmetry": 0.0, "isotope": "43Ca", "quadrupole_coupling_size_MHz": 1.62, "highest_NQR_line_MHz": 0.346}, "Mn": {"Vzz_1e21_V_per_m2": 0.79, "asymmetry": 0.0, "Vzz_axis": "along c", "isotope": "55Mn", "quadrupole_coupling_size_MHz": 6.33, "highest_NQR_line_MHz": 1.9}, "Te": {"Vzz_1e21_V_per_m2": 3.79, "asymmetry": 0.02}, "O": {"Vzz_1e21_V_per_m2": -9.48, "asymmetry": 0.91, "isotope": "17O", "quadrupole_coupling_size_MHz": 5.87, "highest_NQR_line_MHz": 1.57}}}, "ground_state": {"method": "r²SCAN+U", "program": "dft", "energy_above_hull_meV_per_atom": 0, "magnetic_order": "antiferromagnetic"}, "notes_on_the_results": {"notes": ["By Löwdin's projections, Mn's d orbitals hold 4.95 electrons, and dxy + dx²−y² − (dxz + dyz)/2 − dz² is +0.02, with z along the axis of Vzz. These counts move charge from anions to cations, so they compare only between sites with like neighbours, and to about 0.03 electron. A positive imbalance makes Vzz more positive, but uneven p orbitals, which aren't counted, often outweigh it.", "Where the asymmetry is near 1, Vzz's sign and axis say little."]}, "run_times": {"this_property": ["r²SCAN+U single point with electric field gradients (36 atoms, 128 k-points, spin-polarised): 56 s on 16 vCPUs (AMD EPYC).", "r²SCAN+U single point (36 atoms, 128 k-points, spin-polarised): 61 s on 16 vCPUs (AMD EPYC).", "Together these used 31 vCPU-minutes."]}}